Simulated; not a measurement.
{"formula": "B4C", "space_group": "Cm", "property": "relaxed structure and ground state", "method": {"name": "PBEsol", "program": "VASP 6.6.1", "in_general": "The crystal is relaxed with density functional theory in VASP, a plane-wave PAW code, using PBEsol, a GGA functional, with spin. DFT starts from a learned potential's guess (PET-MAD or PET-OMat) where that lies near the starting structure, and from the starting structure too where the guess goes far. A few collinear magnetic orders are tried wherever a moment survives, and the relaxation keeps the starting symmetry unless such an order lowers it. All this is at 0 K, for perfectly ordered crystals, without zero-point energy, spin–orbit coupling, a Hubbard U or long-range dispersion forces. VASP gives the energies, forces and stresses, and our own optimiser moves the atoms and the cell, with the stress corrected for the finite cutoff.", "caveats": ["Real boron carbide has mostly B₁₁C icosahedra and C–B–C chains, and is rhombohedral because the C takes different places in different icosahedra. In this ordered monoclinic model it always takes the same."]}, "values": {"volume_Å3_per_atom": 7.17, "density_g_per_cm3": 2.56, "formation_energy_eV_per_atom": -0.103, "band_gap_eV": 2.83, "least_direct_gap_eV": 3.02, "magnetic_order": "none"}, "structure": {"cell": {"a": 8.742, "b": 5.58, "c": 5.028, "beta": 118.73}, "sites": [["B", "2a", 0, 0, 0], ["B", "2a", 0.1847, 0, 0.6574], ["B", "2a", 0.3825, 0, 0.631], ["B", "2a", 0.6934, 0, 0.8072], ["B", "4b", 0.0245, 0.1625, 0.3246], ["B", "4b", 0.1323, 0.2569, 0.118], ["B", "4b", 0.2503, 0.2545, 0.5141], ["B", "4b", 0.356, 0.161, 0.3031], ["C", "2a", 0.1962, 0, 0.9946], ["C", "2a", 0.5714, 0, 0.9227], ["C", "2a", 0.8185, 0, 0.7005]], "relaxed_in": "PBEsol", "starting_structure": "a calculated one from the Materials Project", "before_relaxation": {"space_group": "Cm", "cell": {"a": 8.755, "b": 5.594, "c": 5.046, "beta": 118.8}, "sites": [["B", "2a", 0, 0, 0], ["B", "2a", 0.1852, 0, 0.6566], ["B", "2a", 0.3833, 0, 0.631], ["B", "2a", 0.6939, 0, 0.8082], ["B", "4b", 0.0248, 0.1625, 0.3239], ["B", "4b", 0.1327, 0.2569, 0.1184], ["B", "4b", 0.2509, 0.2544, 0.5141], ["B", "4b", 0.3566, 0.161, 0.3039], ["C", "2a", 0.1964, 0, 0.9943], ["C", "2a", 0.5729, 0, 0.9228], ["C", "2a", 0.8176, 0, 0.7012]]}}, "notes_on_the_results": {"notes": ["Relaxed B₄C: space group Cm, 15 atoms in the primitive cell, 7.17 Å³ per atom, 2.56 g/cm³", "Neighbours: B1 and B6 have 2 C at 1.58 to 1.76 Å and 4 B at 1.75 to 1.80 Å. B2, B3 and B7 have 1 C at 1.60 to 1.65 Å and 5 B at 1.74 to 1.82 Å. B4 has 2 C at 1.43 and 1.44 Å (178° apart). B5 has 6 B at 1.73 to 1.82 Å. B8 has 5 B (1 at 1.73, 2 at 1.79 and 2 at 1.80 Å) and 1 C at 1.76 Å. C1 has 6 B (1 at 1.65, 1 at 1.73 and 4 at 1.76 Å). C2 and C3 have 4 B at 1.43 to 1.61 Å.", "Formation energy: −0.103 eV per atom, from α-rhombohedral B (space group R-3m) and graphite (space group P6_3/mmc).", "Magnetism: no moments survive from a start with parallel spins.", "Band gap (PBEsol): 2.83 eV, indirect, from the zone-boundary point k = (1, 0, 0) to the zone-boundary point k = (0, 0, 0.5). The least direct gap is 3.02 eV, at the zone-boundary point k = (0, 0, 0.5). Here k is in the reciprocal axes of the conventional cell."]}, "run_times": {"this_calculation": ["The learned potential PET-MAD, first guess at the structure, which DFT may not use (15 atoms): 10 s on 4 vCPUs (AMD EPYC).", "VASP, PBEsol single point, 2 runs (15 atoms): 16 s (48 k-points, spin-polarised, light settings) and 18 s (189 k-points) on 32 vCPUs (AMD EPYC).", "The learned potential PET-OMat, finite-difference Hessian to precondition DFT's relaxation (15 atoms): 10 s on 4 vCPUs (AMD EPYC).", "VASP, PBEsol relaxation (15 atoms, 48 k-points, 4 steps): 30 s on 32 vCPUs (AMD EPYC).", "VASP, PBEsol single point with band energies (15 atoms, 80 k-points, bands at 169 k-points): 36 s on 32 vCPUs (AMD EPYC).", "Together these used 55 vCPU-minutes."]}}